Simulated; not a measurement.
{"title": "Diffusion of In through ordered Ti₂CN, by Ti vacancies", "series": ["Guests in ordered Ti₂CN, on the Ti site", "In in conducting nitrides, on a metal's site"], "method": "Plane-wave PAW DFT in our DFT code, in a neutral periodic cell of the ideal crystal, of fixed size, at 0 K, with no zero-point energy or spin–orbit coupling. The learned potential PET-OMat-S 1.0 proposed starting structures, and gives none of the values. r²SCAN relaxed them with quicker settings: a 2×2×2 k-mesh, a smearing of 0.2 eV, coarser grids, larger cores for a host's late metals, and plane waves that fade out around 390 eV. r²SCAN's energies are single points at those structures, on a 6×6×6 mesh (interpolated from a coarser one) with that cutoff at 510 eV and a search for lower electronic and magnetic states, and are extrapolated from a smearing of 0.1 eV to none. PBEsol, RPBE and optB86b-vdW gave single points on the coarse mesh, with spin only where r²SCAN has moments and with those structures stretched to each one's own lattice, and take r²SCAN's correction for the mesh.", "search": "The potential found 36 forms and tried 145 paths between them. r²SCAN then made 15 relaxations, screened the saddles that could matter by single points, and made 19 climbing-image elastic bands, from bent starts. No saddle's vibrations were calculated. The search allows one vacancy, within 5.4 Å of the guest, and at most one host atom on a wrong site, so it leaves out clusters of vacancies. This is diffusion through the perfect lattice, while in a real film grain boundaries are often much faster.", "definitions": "The migration barrier is the highest saddle of the lowest path found on which the guest can travel without end, over the defect's lowest form. The pair has to travel as a whole, so the vacancy must also get round the guest, or leave it and come back. A binding energy is positive where the two attract. The activation energies are the highest saddle over the lone guest on its site, with and without the cost of making the vacancy, and hold at low temperature while few guests are paired. But where a vacancy costs less than the binding energy, most guests on these sites are paired in equilibrium, so the one with equilibrium vacancies counts from the pair, and equals the migration barrier. Clusters aren't allowed for. A guest that prefers another sort of site has to pay that difference too. A removed host atom joins its own pure element (hexagonal close-packed Ti; diamond; N₂ gas), so energies for different sites aren't for one equilibrium. A relaxation volume is by how much the defect would swell the crystal at a fixed shape (which the bulk modulus also assumes), and directions are on the conventional cell's three axes.", "known_errors": "Against measurements, the main method's activation energies with equilibrium vacancies, taken at a pure element's chemical potential or midway between the two and not at these records' narrower limits, were 51% off on average (2.25 eV, and at worst 101% too high, for Mo in MoSi₂) for 10 cases in TiC, ZrC, NbC, NiAl, MoSi₂, TiSi₂, CoSi₂ and TiN, and 9 were too high. That misses our mark for the values. The other functionals erred alike. The cell's size and the search's limits explain a part. The rest, which wasn't tested, is probably that real samples are off stoichiometry, and diffuse by clusters of defects or along boundaries. So diffusion in a real film may be many decades faster. The barrier wasn't checked apart from the other terms. In tests, a final mesh 1.6 times as dense moved 9 barriers by 0.01 eV on average (0.4% of their size, and 0.03 eV at most), and 21 vacancies' formation energies by 0.03 eV on average (1.4% of their size, and 0.13 eV at most). Cells of twice the size moved 14 barriers by 0.09 eV on average (3.0% of their size, and 0.39 eV at most), and 12 vacancies' formation energies by 0.07 eV on average (2.3% of their size, and 0.29 eV at most). VASP in our DFT code's place moved 7 barriers by 0.01 eV on average (0.3% of their size, and 0.02 eV at most), and 4 vacancies' formation energies by 0.01 eV on average (0.3% of their size, and 0.02 eV at most). The search can miss a lower path or form. Of 53 routes that a test searched again, twice as hard and with other potentials, 4 ended with a saddle or a resting form over 0.1 eV lower, and 2 with one that much higher, by up to 23% of the barrier. Binding energies are less sure in proportion. The denser mesh moved 7 of them by 0.03 eV on average (9% of their size, and 0.06 eV at most), and the larger cells moved 10 by 0.04 eV (10%, and 0.14 eV at most).", "host": {"name": "ordered Ti₂CN", "structure": "rock salt with C and N in the γ-LiFeO₂ order, as a model of the random alloy", "space_group": "I4_1/amd (141)", "r²SCAN lattice constants, Å": [4.272, 4.272, 8.582], "r²SCAN bulk modulus, GPa": 280, "supercell": "128 sites, at least 12.08 Å from their images", "formation energy, eV per atom": {"r²SCAN": -1.54, "PBEsol": -1.47, "RPBE": -1.24, "optB86b-vdW": -1.49}, "r²SCAN mean Bader charges, e": {"Ti": 1.83, "C": -1.9, "N": -1.76}}, "values": {"migration barrier, eV": {"r²SCAN": 4.26, "PBEsol": 4.37, "RPBE": 3.95, "optB86b-vdW": 4.25}, "vacancy's formation energy, eV": {"against pure Ti": {"r²SCAN": 5.65, "PBEsol": 6.03, "RPBE": 5.2, "optB86b-vdW": 5.8}}, "activation energy with equilibrium vacancies, eV": {"against pure Ti": {"r²SCAN": 9.77, "PBEsol": 10.25, "RPBE": 9.01, "optB86b-vdW": 9.91}}, "binding energy of the lowest pair, eV": {"r²SCAN": 0.14, "PBEsol": 0.14, "RPBE": 0.14, "optB86b-vdW": 0.14}, "activation energy at a fixed concentration of vacancies, eV": {"r²SCAN": 4.12, "PBEsol": 4.22, "RPBE": 3.81, "optB86b-vdW": 4.12}, "r²SCAN binding energy of a pair 5.22 Å apart, partly with the quicker settings, eV": -0.02, "the path's highest hop that moves the guest": {"in which": "the guest moves 2.73 Å", "its top over the lowest pair, eV": {"r²SCAN": 2.06, "PBEsol": 2.01, "RPBE": 1.8, "optB86b-vdW": 1.94}}, "directions": "That barrier is for travel in all three dimensions.", "agreement": "r²SCAN, PBEsol, RPBE and optB86b-vdW put the migration barrier from 3.95 to 4.37 eV, a spread of 10% of r²SCAN's value."}, "rates": {"about": "Each is log₁₀ of a rate in s⁻¹, as ν exp(−E/kT) with that functional's energy. ν is 7.2 THz, the frequency in a sine-shaped well of the limiting hop's r²SCAN height, length and mass. That leaves out the entropy and the number of equivalent hops, which can add two or more decades, and an error of 0.1 eV is 0.75 decades at 400 °C.", "one pair's passages over the highest saddle": {"100 °C": {"r²SCAN": -44.7, "PBEsol": -46.1, "RPBE": -40.5, "optB86b-vdW": -44.6}, "400 °C": {"r²SCAN": -19.0, "PBEsol": -19.8, "RPBE": -16.7, "optB86b-vdW": -19.0}, "800 °C": {"r²SCAN": -7.2, "PBEsol": -7.6, "RPBE": -5.7, "optB86b-vdW": -7.1}}}, "the lowest form, in r²SCAN": {"form": "The guest is on a site of Ti, 0.15 Å from its centre. Empty site: Ti (2.9 Å from the guest).", "guest's nearest atoms' distances, Å": {"C": [2.18, 2.22, 2.22], "N": [2.18, 2.34, 2.34]}, "guest's Bader charge, e": 1.54, "guest's Bader volume, Å³": 11.2, "guest's moment, μB": 0.0, "relaxation volume, Å³": 5.1, "atoms around the guest (x y z from it, Å)": "C 0.21 0.00 2.17; N -2.17 0.00 -0.27; C 0.11 2.21 -0.13; C 0.11 -2.21 -0.13; N 2.34 0.00 -0.13; N 0.12 0.00 -2.34; Ti 0.07 2.11 2.01; Ti 0.07 -2.11 2.01; Ti -2.05 -2.11 -0.12; Ti -2.05 2.11 -0.12; Ti 2.28 0.00 2.06; Ti -2.05 0.00 -2.32; Ti 2.26 2.14 -0.14; Ti 2.26 -2.14 -0.14; Ti 0.11 2.15 -2.26; Ti 0.11 -2.15 -2.26; Ti 2.25 0.00 -2.30"}, "the highest saddle, in r²SCAN": {"on a hop in which": "an atom of Ti moves 2.88 Å", "that atom's nearest atoms' distances, Å": {"N": [1.86, 2.29], "C": [1.88, 2.13]}, "guest's nearest atoms' distances, Å": {"N": [2.18, 2.32, 2.37], "C": [2.22, 2.22, 2.23]}, "guest's Bader charge, e": 1.54, "guest's Bader volume, Å³": 11.3, "guest's moment, μB": 0.0, "relaxation volume, Å³": 11.4, "atoms around the guest (x y z from it, Å)": "N -2.16 0.00 -0.30; C 0.02 -0.08 2.22; C 0.09 2.22 -0.15; C 0.13 -2.21 -0.20; N 2.32 0.01 -0.16; N 0.11 0.02 -2.37; Ti 0.02 2.16 1.98; Ti 0.24 -2.25 1.88; Ti -2.06 2.14 -0.16; Ti -2.06 -2.14 -0.23; Ti 2.23 0.03 2.05; Ti 2.23 2.16 -0.18; Ti -2.05 0.01 -2.35; Ti 2.28 -2.14 -0.22; Ti 0.11 -2.14 -2.31; Ti 0.09 2.16 -2.30; Ti 2.24 0.02 -2.33"}, "path": {"about": "Energies here are r²SCAN's with the quicker settings, over form A, which is the lowest with the final ones. These hops can be repeated without end, and each round advances the guest by 2.14 Å along [0 1 0] on average.", "forms": {"A": {"energy, eV": 0.0, "form": "The guest is on a site of Ti, 0.15 Å from its centre. Empty site: Ti (2.9 Å from the guest)."}, "B": {"energy, eV": 0.14, "form": "The guest is on a site of Ti, 0.01 Å from its centre. Empty site: Ti (5.2 Å from the guest)."}, "C": {"energy, eV": 0.03, "form": "The guest is on a site of Ti, 0.13 Å from its centre. Empty site: Ti (2.9 Å from the guest)."}}, "hops": [{"from": "A", "to": "B", "in which": "an atom of Ti moves 2.88 Å", "top, eV": 4.23}, {"from": "B", "to": "C", "in which": "an atom of Ti moves 2.91 Å", "top, eV": 3.65}, {"from": "C", "to": "C", "in which": "the guest moves 2.73 Å", "top, eV": 2.09}, {"from": "C", "to": "B", "in which": "an atom of Ti moves 2.91 Å", "top, eV": 3.65}, {"from": "B", "to": "A", "in which": "an atom of Ti moves 2.88 Å", "top, eV": 4.23}]}, "run_times": ["r²SCAN relaxation of the perfect supercell, in our DFT code (128 atoms): 63 s on 16 vCPUs (AMD EPYC).", "r²SCAN single points at the full cutoff, on the fine mesh with a search for lower electronic states, and on the coarse mesh, in our DFT code, 2 runs (127 to 128 atoms): 909 to 1,407 s each on 16 vCPUs (AMD EPYC).", "single points in PBEsol, RPBE, optB86b-vdW, in our DFT code, 2 runs (127 to 128 atoms): 143 to 156 s each on 8 vCPUs (AMD EPYC).", "relaxations of a reference crystal or molecule in each functional, in our DFT code, 10 runs (2 to 8 atoms): 5 to 119 s each on 8 vCPUs (AMD EPYC).", "a search for forms and paths with the learned potential PET-OMat-S 1.0, which only proposes structures (127 atoms): 1,290 s on 8 vCPUs (Intel Xeon).", "a stretch of the search for the lowest path, which is many r²SCAN relaxations and elastic bands, in our DFT code (127 atoms): 522 s on one H100.", "r²SCAN single points at the full cutoff, on the fine mesh with a search for lower electronic states, and on the coarse mesh, in our DFT code, 7 runs (127 to 128 atoms): 38 to 52 s each on one H100.", "single points in PBEsol, RPBE, optB86b-vdW, in our DFT code, 2 runs (127 to 128 atoms): 11 to 41 s each on one H100.", "a search for single sites' forms with the learned potential PET-OMat-S 1.0, which only proposes structures, 2 runs (127 to 128 atoms): 83 to 212 s each on 4 vCPUs (AMD EPYC, Intel Xeon).", "r²SCAN relaxations of one site, in our DFT code, 2 runs (127 to 128 atoms): 105 to 420 s each on 8 vCPUs (AMD EPYC, AMD EPYC 9755)."]}